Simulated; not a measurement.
{"formula": "La2PtSi", "space_group": "P2_1/m", "property": "electric field gradients and quadrupole couplings", "method": {"name": "r²SCAN", "program": "dft", "known_error": "These runs use's own PAW data, which differ from the ground state's."}, "notes": ["The gradients are for atoms at rest. Vzz is the tensor's principal value of largest size. A coupling is the size of eQVzz/h, for the isotope's tabulated quadrupole moment Q (Stone, IAEA, INDC(NDS)-0833, 2021). A site's number counts its element's sites in the structure's order.", "Spin–orbit coupling is left out, which can move the gradients at and beside Pt. In our tests it moved some heavy elements' by next to nothing, and Bi's in Bi₂Se₃ by over half.", "We haven't compared a gradient at Pt with measurement, so the known error doesn't cover it."], "caution": "Some of these results are doubtful; see the notes after them.", "values": {"sites": {"La1": {"Vzz_1e21_V_per_m2": -6.48, "asymmetry": 0.47, "isotope": "139La", "quadrupole_coupling_size_MHz": 32.3, "highest_NQR_line_MHz": 6.76}, "La2": {"Vzz_1e21_V_per_m2": -6.49, "asymmetry": 0.72, "isotope": "139La", "quadrupole_coupling_size_MHz": 32.3, "highest_NQR_line_MHz": 6.54}, "Pt": {"Vzz_1e21_V_per_m2": 42.0, "asymmetry": 0.28, "Vzz_axis": "at 90° to its shortest bond (to Si)"}, "Si": {"Vzz_1e21_V_per_m2": -1.8, "asymmetry": 0.91}}}, "structure": {"cell": {"a": 5.953, "b": 4.372, "c": 8.478, "beta": 109.08}, "sites": [["La", "2e", 0.1966, 0.25, 0.4164], ["La", "2e", 0.7163, 0.25, 0.9387], ["Pt", "2e", 0.1549, 0.25, 0.7848], ["Si", "2e", 0.6422, 0.25, 0.2895]], "relaxed_in": "r²SCAN", "starting_structure": "a calculated one from the Alexandria database"}, "ground_state": {"method": "r²SCAN", "program": "dft", "energy_above_hull_meV_per_atom": 43, "magnetic_order": "none"}, "notes_on_the_results": {"notes": ["By Löwdin's projections in the DFT code, Pt's d orbitals hold 8.94 electrons, and dxy + dx²−y² − (dxz + dyz)/2 − dz² is −0.04, with z along the axis of Vzz. These counts move charge from anions to cations, so they compare only between sites with like neighbours, and to about 0.03 electron. A positive imbalance makes Vzz more positive, but uneven p orbitals, which aren't counted, often outweigh it.", "The gradient at Pt is what is left of large parts that cancel.", "At La1, La2 and Si, a coarser mesh of k-points may change the gradient by up to a quarter, or by 0.04 × 10²¹ V/m² where it is small.", "Where the asymmetry is near 1, Vzz's sign and axis say little.", "The remaining notes are on the crystal's structure and ground state.", "Another structure of this formula, one from Alexandria in space group Amm2, lies 18 meV per atom below the crystal."]}, "run_times": {"this_property": ["r²SCAN single point with electric field gradients (8 atoms, 1,820 k-points): 28 s on 16 vCPUs (Intel Xeon).", "r²SCAN single point with electric field gradients on a coarser k-mesh as a check (8 atoms, 880 k-points): 2.5 min on 4 vCPUs (Intel Xeon).", "r²SCAN single point (8 atoms, 420 k-points): 7 s on 16 vCPUs (AMD EPYC).", "Together these used 19 vCPU-minutes."]}}